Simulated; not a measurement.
{"formula": "TlFe2Se2", "space_group": "Cmcm", "property": "relaxed structure and formation energy", "method": {"name": "r²SCAN", "program": "our DFT code", "known_error": "On compounds other than oxides and halides in our tests, it missed measured formation enthalpies by 0.06 eV per atom and volumes by 1.6% on average. Its competing phases and elements may have used any of our builds. Put on one zero, their energies agreed within 0.13 meV per atom in nine of ten, but about one magnetic run in fifty ended in another state."}, "notes": ["A learned potential took the relaxation's first steps, and DFT finished it. No distortion of lower symmetry was looked for, except any that an order of spins or orbitals brings, so the crystal may be unstable against one.", "The values with spin–orbit coupling rest on a further run, with no atom moved and the spins started along c. All the others leave it out. In our tests on six compounds, our DFT code and VASP differed by 0.01 eV per atom on average in the coupling's effect on the formation energy.", "The hull is built from a list of measured and predicted phases of these elements, in the same method. Most of those were relaxed by a learned potential and then loosely by DFT, which in a few left the potential's cell as it was.", "In our tests the cohesive energies of 22 transition metals missed by 0.4 eV per atom on average, and a compound carries its elements' errors in proportion.", "Without spin–orbit coupling, which lowers free atoms of Tl, Pb, Bi and Po, the cohesive energy is too high.", "A label such as Se1 counts that element's sites, in the structure's order.", "Its gap is called direct or indirect in the zone of the magnetic cell, which is twice as large as the crystal's primitive cell and folds its bands.", "Its band edges weren't searched for again with spin–orbit coupling, so its gap with that may be too wide. Its two gaps alone don't show whether spin–orbit coupling has inverted the bands.", "In square sheets of Fe in tetrahedra, r²SCAN gives moments that are too large, and often a gap. Real crystals with such sheets are mostly metals, with smaller moments or, as in FeSe and LiFeAs, no magnetic order.", "r²SCAN can choose the wrong magnetic order, or give one to a crystal that really has none.", "r²SCAN puts the magnetic metals Cr, Fe and Co too low in energy beside many of their compounds, so this crystal's energy above the hull may be too high."], "caution": "Some of these results are doubtful; see the notes after them.", "values": {"formation_energy_eV_per_atom": -0.371, "energy_above_hull_meV_per_atom": 26, "cohesive_energy_eV_per_atom": 3.66, "band_gap_eV": 0.22, "gap_is_direct": false, "least_direct_gap_eV": 0.27, "density_g_per_cm3": 7.22, "volume_Å3_per_atom": 21.81, "magnetic_order": "antiferromagnetic", "kind_of_order_is_decided_in_this_method": false, "net_moment_μB_per_formula_unit": 0.0, "formation_energy_with_spin_orbit_eV_per_atom": -0.341, "band_gap_with_spin_orbit_eV": 0.2, "dimensions_of_bonding": 3, "is_polar": false, "nearest_neighbours_Å": {"Fe–Se": 2.49, "Tl–Se": 3.31}, "neighbours": {"Tl": "8 Se at 3.31 to 3.52 Å [TlSe₈ cube]", "Fe": "4 Se (2 at 2.49 and 2 at 2.50 Å) and 4 Fe (1 at 2.51, 2 at 2.72 and 1 at 3.03 Å) [FeSe₄ tetrahedron, angles 102 to 120°]", "Se1": "4 Fe at 2.49 Å and 4 Tl (2 at 3.50 and 2 at 3.52 Å)", "Se2": "4 Fe at 2.50 Å and 4 Tl (2 at 3.31 and 2 at 3.41 Å)"}, "shortest_distances_of_other_pairs_Å": {"Tl–Tl": 3.88}, "lowest_mixture_of_other_formulas": [{"formula": "Tl2Fe3Se4", "space_group": "P2/c", "share_of_atoms": 0.9, "formation_energy_eV_per_atom": -0.44, "structure_is_from": "the Materials Project"}, {"formula": "Fe", "share_of_atoms": 0.1}], "energy_above_that_mixture_meV_per_atom": 26}, "structure": {"cell": {"a": 5.534, "b": 14.499, "c": 5.436}, "sites": [["Tl", "4c", 0, 0.2464, 0.25], ["Fe", "8e", 0.2264, 0, 0], ["Se", "4c", 0, 0.5989, 0.25], ["Se", "4c", 0, 0.8839, 0.25]], "relaxed_in": "r²SCAN", "before_relaxation": {"source": "a calculated one from the Materials Project", "space_group": "I4/mmm", "cell": {"a": 3.703, "c": 15.388}, "sites": [["Tl", "2a", 0, 0, 0], ["Fe", "4d", 0, 0.5, 0.25], ["Se", "4e", 0, 0, 0.3573]]}}, "notes_on_the_results": {"notes": ["The crystal's relaxation began in space group I4/mmm with 5 atoms in the primitive cell, and didn't keep that symmetry.", "Through its 8 Se, Tl shares faces with 4 Tl, edges with 4 Tl and 8 Fe, and corners with 16 Fe. Through its 4 Se, Fe shares edges with 4 Tl and 4 Fe, and corners with 8 Tl and 4 Fe (Fe–Se–Fe 95 to 110°).", "The formation energy is relative to hcp Tl, ferromagnetic bcc Fe and trigonal Se.", "No other structure of this formula was found to lie lower.", "The magnetic order is undecided, since the states that were compared may fill their orbitals differently."]}, "run_times": {"relaxation_and_ground_state": ["Our DFT code, r²SCAN single point, 10 runs: from 6 s (5 atoms, 100 k-points, spin-polarised) to 23 s (10 atoms, 200 k-points, spin-polarised, light settings) on 4 vCPUs (AMD EPYC), summing to 2.2 min.", "Our DFT code, r²SCAN single point, 6 runs (spin-polarised, light settings): from 12 s (10 atoms, 288 k-points) to 35 s (20 atoms, 144 k-points) on 16 vCPUs (AMD EPYC), summing to 1.8 min.", "Our DFT code, r²SCAN relaxation, 4 runs (5 atoms): from 8 s (400 k-points, 2 steps) to 40 s (400 k-points, spin-polarised, 9 steps) on 4 vCPUs (AMD EPYC), summing to 91 s.", "Our DFT code, r²SCAN relaxation, 6 runs (spin-polarised): from 11 s (5 atoms, 800 k-points, 4 steps) to 95 s (20 atoms, 240 k-points, 4 steps) on 16 vCPUs (AMD EPYC), summing to 4.1 min.", "Our DFT code, r²SCAN single point (5 atoms, 400 k-points, spin-polarised, light settings): 25 s on 4 vCPUs (AMD EPYC).", "Our DFT code, r²SCAN single point (20 atoms, 144 k-points, spin-polarised, light settings): 2.4 min on 16 vCPUs (AMD EPYC).", "Our DFT code, r²SCAN single point with band energies, 5 runs (20 atoms, spin-polarised): from 19 s (36 k-points, bands at 16 k-points) to 75 s (96 k-points, bands at 122 k-points) on 16 vCPUs (AMD EPYC), summing to 3.5 min.", "Our DFT code, r²SCAN+SOC single point with band energies (20 atoms, 36 k-points, bands at 16 k-points): 6.1 min on 16 vCPUs (AMD EPYC).", "Together these used 5.0 vCPU-hours."]}}